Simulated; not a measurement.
{"formula": "Zr2CoP", "space_group": "Amm2", "property": "magnetic ordering temperature, exchange couplings and magnons", "method": {"name": "r²SCAN linear response, with a classical Monte Carlo", "program": "The DFT code and UppASD 6.0.2"}, "notes": ["The spins are turned slightly, with all the electrons free to relax, and the energy is mapped on E = −Σ J e·e over pairs of unit vectors, so a positive J favours parallel spins.", "The model leaves out anisotropy, which can hold a collinear order against a small gain.", "The Curie–Weiss temperature is much rougher than an ordering temperature, and can have the wrong sign where couplings compete.", "A coupling's neighbours are the number of such pairs that an atom of its first site has, on average.", "An element's sites are numbered as they come in the structure.", "The remaining notes are on the crystal's structure and ground state.", "r²SCAN puts the magnetic metals Cr, Fe and Co too low in energy beside many of their compounds, so one that has been made can seem unstable, most of all where that element is among its competing phases.", "A non-collinear magnetic order, of which none was calculated, may be lower.", "r²SCAN can give a metal moments that are too large, or that the real one lacks, and can choose the wrong order."], "caution": "Some of these results are doubtful; see the notes after them.", "values": {"neel_temperature_K": null, "mean_field_temperature_K": null, "curie_weiss_temperature_K": -62, "model_keeps_the_order": false, "magnon_bandwidth_meV": null, "mean_spins_with_what_they_induce_μB": {"Co": 1.48}, "chief_couplings": [{"pair": "Co–Co", "distance_Å": 3.68, "neighbours": 2, "spins": "opposed", "J_meV": -20.2}, {"pair": "Co–Co", "distance_Å": 3.7, "neighbours": 2, "spins": "opposed", "J_meV": 0.33}, {"pair": "Co–Co", "distance_Å": 5.22, "neighbours": 4, "spins": "parallel", "J_meV": 4.7}, {"pair": "Co–Co", "distance_Å": 5.26, "neighbours": 4, "spins": "half opposed", "J_meV": -5.4}, {"pair": "Co–Co", "distance_Å": 6.43, "neighbours": 4, "spins": "parallel", "J_meV": 1.5}, {"pair": "Co–Co", "distance_Å": 6.43, "neighbours": 4, "spins": "opposed", "J_meV": 0.6}, {"pair": "Co–Co", "distance_Å": 7.36, "neighbours": 2, "spins": "parallel", "J_meV": -2.0}, {"pair": "Co–Co", "distance_Å": 7.4, "neighbours": 2, "spins": "parallel", "J_meV": 1.9}, {"pair": "Co–Co", "distance_Å": 7.4, "neighbours": 2, "spins": "opposed", "J_meV": 1.3}, {"pair": "Co–Co", "distance_Å": 7.4, "neighbours": 2, "spins": "parallel", "J_meV": 0.3}]}, "structure": {"cell": {"a": 3.704, "b": 3.681, "c": 9.858}, "sites": [["Zr", "2a", 0, 0, 0], ["Zr", "2b", 0.5, 0, 0.2866], ["Co", "2a", 0, 0, 0.7252], ["P", "2b", 0.5, 0, 0.5727]], "relaxed_in": "r²SCAN", "starting_structure": "a calculated one from the Alexandria database"}, "ground_state": {"method": "r²SCAN", "program": "dft", "energy_above_hull_meV_per_atom": 22, "magnetic_order": "antiferromagnetic"}, "notes_on_the_results": {"notes": ["With all its spins parallel, the crystal lies 15 meV per spin above this order in r²SCAN, which is far less than in the model. So its spins don't follow the model, and none of these values can be relied on.", "In this calculation it is a metal. The moment on Zr1 (0.14 μB) counts as induced, and not as a spin. Induced moments are by Hirshfeld's partitioning.", "All of one atom's couplings add up to: Co +70.5 meV. In such a sum each counts as positive where it favours this order. The model fades them out between 12 and 24 Å, and each sum is of the faded ones, though the chief couplings are given whole. Pairs that the crystal's symmetry relates have different couplings in this order, which no Heisenberg model on a rigid lattice would give. The couplings are therefore averaged, and then add up to: Co +62.0 meV. In the model, parallel spins lie 39 meV per spin above this order, with the structure held.", "Cooled in UppASD, the model ends in a spiral or canted state, 3.2 meV per spin below this order. That gain is 9.5% of the cooled state's energy. In that state the Co–Co pairs at 5.26 Å that are parallel in this order have a mean cosine of −0.31, and the Co–Co pairs at 5.26 Å that are opposed in this order have a mean cosine of −0.23. That is for the averaged couplings. With those that were calculated, a small turn lowers this order's energy.", "In a classical Monte Carlo (UppASD) the cooled state orders at 172 K, against 264 K in mean field. Since that state isn't the collinear order that was calculated, neither of its temperatures is given as a value. Couplings from small turns may not hold so far from the calculated order, so they suggest only that turning some spins would lower it.", "The response is on a k-mesh of 700 points, with a smearing of 0.1 eV.", "A metal's distant couplings converge slowly. In our test on 142 metals of up to 16 atoms, by the force theorem, a k-mesh 1.5 times as fine, with the couplings faded out by 36 Å, changed the mean-field temperature by a median 1%. It changed those stiffnesses and magnon speeds that we would give as values by a median 3%, and one in ten by over 14%, and it reversed the order's stability against small turns in 9 of the metals.", "The remaining notes are on the crystal's structure and ground state.", "Another structure of this formula, one from the Materials Project in space group P2_1/m, lies 11 meV per atom below the crystal.", "Against the structure on which the magnetic orders were first compared, the lowest one's relaxation strains the crystal by up to 1.2% and shifts atoms by up to 0.05 Å."]}, "run_times": {"this_property": ["r²SCAN single point (8 atoms, 5×5×5 k-mesh, spin-polarised, light settings): 17 s on 4 vCPUs (Intel Xeon).", "r²SCAN single point with exchange couplings (8 atoms, 700 k-points, spin-polarised): 6.6 min on 16 vCPUs (Intel Xeon).", "UppASD, classical Heisenberg Monte Carlo temperature scan with the model's ground state (2 spins and 864 couplings per cell, supercells of some thousands of spins): 8.8 min on 2 vCPUs (AMD EPYC).", "Together these used 2.1 vCPU-hours."]}}